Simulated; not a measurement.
{"film": "amorphous InGaZnO₄ (cooled at 270 K/ps)", "defect": "one added F", "series": "Added F atoms in amorphous InGaZnO₄ (cooled at 270 K/ps), from site to site", "method": "Plane-wave PAW DFT in our DFT code, at the one k-point (¼, ¼, ¼) and at the film's own fixed lattice. r²SCAN found the structures, with the middle of a smooth cutoff at 330 eV in the searches and then at 540 eV. HSE06, DD-PBE0 and HISS are single points at those structures, at 510 eV. DD-PBE0 has 1/ε∞ = 0.279 of exact exchange, by the film's calculated ε∞, and HISS is a double range-separated hybrid. An even number of electrons was relaxed without spin, and then tested for a lower magnetic state in r²SCAN, but not in the hybrids. \"HSE06, relaxed\" is no single point, but has each structure converged again in HSE06. At each charge DFT relaxed starting structures about the site. Where a first round of those gave a form of the wanted sort, with an even number of electrons, a learned potential proposed more. The lowest form of that sort was taken, which needn't be the lowest in the cell. Where hops were searched, it then settled, step by step, into any lower minimum that it reaches with its charge kept, either over less than 0.2 eV or, if that minimum is no hop away, by a way no higher than its lowest hop. The film wasn't annealed about it. Only the ion F⁻ was searched, between the film's atoms or in the place of an O that it pushes out. The first starts lay within about 3.5 Å of the chosen O, and were followed wherever they relaxed to. A formation energy has the Fermi level at the same method's conduction edge, counts F from ½F₂ at rest, and has Kumagai and Oba's correction for a charge's images. The edges are from a 2×2×2 mesh through Γ. Electrons that spread over more than a quarter of the atoms are the band's, and give no value. Atoms' charges and spins, lengths and harmonic wavenumbers are r²SCAN's, the last with all but the defect's own atoms held. A free energy adds the ideal gases, those atoms' modes and an O₂'s spin states, less the chosen O's three modes for each O of the film that those atoms include or replace, and no other change in the film's vibrations or edges. To see whether the glass itself had relaxed, each of r²SCAN's forms was undone and relaxed, which can miss a gain. A form one hop away wasn't, and may include one. It's the end of a hop that was recorded, and others may end lower. In, Ga and Zn count as bonded to O, F or N within 2.65, 2.35 and 2.5 Å, and to Cl within 0.35 more. Two anions are bonded within 2.1 Å, or 2.3 with Cl. A metal's count of O leaves out an added O₂. Its bond to O is broken or made if it passes that length by 0.15 Å on both sides. Coordinates are in Å from the middle of the defect's anions, or from the O that has most of a lone hole, as are a form's distances to the chosen site and to other forms. The film's change leaves out any atom that is added or taken out, with its bonds.", "film's_making": "The film is modelled by 8 cubic, periodic and stoichiometric cells of 168 atoms, with no surface and no hydrogen of their own. A learned potential cooled each from a melt, at 270 K/ps from 1,900 to 700 K, at no pressure. r²SCAN relaxed the cells to zero pressure, though a cube keeps a shear stress of about 1 GPa, and aged them: it put a vacancy (neutral, and +2) or a proton at each O, or a hydride beside each metal atom, relaxed, undid that and relaxed again, and kept any form that was over 0.04 eV lower with no O–O or metal–metal bond. A wider search can still find lower ones. A sputtered or ALD film isn't made so, and its structure may differ.", "known_errors": "At 30 sites of ten such defects in three compositions, r²SCAN's search was repeated with up to twice the starts and other random shakes. Of their 55 forms, 51 kept their energy within 0.05 eV. The other four differed by 0.3 to 0.5 eV (20 to 35% of r²SCAN's mean gap), two each way, so a search can miss a lower form. In cells four times as large, relaxed again in r²SCAN at the lower cutoff and with no new search, 55 formation energies moved by 0.13 eV, and 39 levels by 0.12 (root mean squares; both about 9% of that gap). Those of charged added O, of two holes and of two trapped electrons moved by up to 0.5. At the same structures, 16 r²SCAN levels differed in VASP by 0.04 eV, and 47 formation energies by 0.08 (root mean squares; 3 and 6% of that gap).", "lab_check": "No energy or level of this defect in an amorphous film was compared with a measurement, so those and their trends with composition are unchecked. In crystals, the enthalpies of making ZnF₂ and GaF₃ from their metals' oxides and F₂, with O₂ given off, were compared with measured ones, at 298 K and with r²SCAN's harmonic modes. HSE06's were 2.5% off (0.05 eV for each F; a root mean square), within our bar of 0.2 eV, r²SCAN's and DD-PBE0's 3%, and HISS's 6%. HSE06's gap of amorphous InGaZnO₄ is 21% under measured ones, and DD-PBE0's and HISS's are 8 to 9% over.", "cell": {"atoms": "In24 Ga24 Zn24 O96", "side_Å": 13.06, "film's_density_g/cm³": 5.75}, "site": "cell 1, site 118, an O that was chosen at random, apart from its cell's others", "cell's_gap_eV": {"r²SCAN": 1.52, "HSE06": 2.63, "DD-PBE0": 3.61, "HISS": 3.57, "HSE06, relaxed": 2.67}, "calculated_static_permittivity_in_the_correction": 12.3, "charges": [{"charge": "−1", "starting_structures": "45", "it_is": "a fluoride ion", "its_anions": [{"atom": "F", "its_metals_(and_how_many_O_each_has)": "In at 2.09 Å (5 O), In at 2.26 Å (5 O)", "Bader_charge_e": -0.79}], "from_the_chosen_site_Å": 5.08, "film's_change": {"furthest_move": "O by 1.94 Å", "move_over_0.5_Å": "7 O, 2 In, 1 Zn and 1 Ga", "bonds_broken": "2 In–O, 1 Ga–O and 2 Zn–O", "bonds_made": "4 In–O and 3 Zn–O"}, "atoms_within_3.5_Å_xyz": "F 0.00 0.00 0.00; In -0.06 2.07 -0.33; In -0.44 -1.77 1.33; O -1.56 -2.18 -0.50; O -0.29 2.06 1.91; O 2.03 1.96 0.45; Ga 1.49 1.23 2.13; O 0.58 -0.22 2.91; O 1.55 -2.30 1.31; O -2.18 -0.95 2.16; O -1.79 2.22 -1.59; O 0.81 2.20 -2.37; O -1.53 -0.61 -3.01; Ga -2.63 -1.39 -1.76", "its_own_atoms'_wavenumbers_cm⁻¹": [415, 190, 152], "of_which_the_images'_correction_in_r²SCAN_eV": 0.07, "to_add_for_a_free_energy_eV": {"against": "1 bar of F₂"}}], "notes": ["At charge −1, this is the form into which it settled while its hops were searched, 0.45 eV under the first search's lowest in r²SCAN."], "note_on_the_runs": "A run of rough relaxations has up to four, with the time of all and the steps of the longest.", "run_times": ["rough r²SCAN relaxations of a search, in our DFT code, 15 runs (168 to 169 atoms): 126 to 1,735 s each on 4 vCPUs (AMD EPYC, Intel Xeon).", "relaxations with a learned potential, and not DFT (169 atoms): 6 s on one shared H100.", "r²SCAN relaxation and single point, in our DFT code, 4 runs (168 to 169 atoms): 193 to 518 s each on 8 vCPUs (AMD EPYC, Intel Xeon).", "single points in HSE06, DD-PBE0, HISS, with the search for lower states, in our DFT code, 2 runs (169 atoms): 45 to 46 s each on one H100.", "HSE06 relaxation and single point, in our DFT code, 2 runs (169 atoms): 22 to 34 s each on one H100.", "r²SCAN force constants by finite differences, in our DFT code, 3 runs (168 to 169 atoms): 225 to 565 s each on 8 vCPUs (AMD EPYC, Intel Xeon).", "the molecule F₂ in each method, with its modes, in our DFT code (2 atoms): 166 s on 8 vCPUs (AMD EPYC).", "rough r²SCAN relaxations of a search, in our DFT code (168 atoms): 43 s on 8 vCPUs (AMD EPYC).", "r²SCAN relaxation and single point, in our DFT code (168 atoms): 14 s on one H100.", "single points in HSE06, DD-PBE0, HISS, with the search for lower states, in our DFT code (168 atoms): 38 s on one H200.", "HSE06 relaxation and single point, in our DFT code (168 atoms): 26 s on one H200.", "single points in r²SCAN, HSE06, DD-PBE0, HISS, with the search for lower states, in our DFT code (168 atoms): 129 s on one H100.", "single points in HSE06, with the search for lower states, in our DFT code (168 atoms): 36 s on one H200."]}